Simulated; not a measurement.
{"formula": "Zr3PdPt2ZnAl2", "space_group": "Amm2", "property": "Bader charges", "method": {"name": "r²SCAN, with Bader's analysis of the density", "program": "our DFT code", "known_error": "In our tests on over 100 crystals, our DFT code's and VASP's mean charges of an element differed by 0.01 e in the median, and by about 0.3 e at most, in perchlorates, where our DFT code's match a calculation with all the electrons."}, "notes": ["A Bader charge is not an oxidation state: in a salt it's usually smaller, and in an alloy it also counts how the atoms share the space.", "Our own script averages the atoms' charges, and gives any maximum of the density on a bond between two like atoms of a non-metal or metalloid to those atoms.", "Electrons between the atoms, as in an electride, count as an atom's unless the density has a maximum there.", "The values leave out spin–orbit coupling."], "values": {"mean_charges_e": {"Zr": 1.72, "Pd": -2.49, "Pt": -2.67, "Zn": -0.14, "Al": 1.41}, "mean_basin_volumes_Å3": {"Zr": 13.8, "Pd": 26.4, "Pt": 28.0, "Zn": 15.3, "Al": 9.4}}, "structure": {"cell": {"a": 3.534, "b": 12.37, "c": 7.234}, "sites": [["Zr", "2a", 0, 0, 0], ["Zr", "4d", 0, 0.1988, 0.3834], ["Pd", "2a", 0, 0, 0.5923], ["Pt", "4e", 0.5, 0.1701, 0.0841], ["Zn", "2b", 0.5, 0, 0.3236], ["Al", "4e", 0.5, 0.1275, 0.7192]], "relaxed_in": "r²SCAN", "starting_structure": "a calculated one from the Open Quantum Materials Database"}, "ground_state": {"method": "r²SCAN", "program": "our DFT code", "energy_above_hull_meV_per_atom": 0, "magnetic_order": "none"}, "run_times": {"this_property": ["Our DFT code, r²SCAN single point with Bader charges (9 atoms, 540 k-points): 41 s on 4 vCPUs (AMD EPYC)."]}}